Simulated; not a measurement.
{"formula": "CrTiS3", "space_group": "R-3", "property": "magnetocrystalline anisotropy and orbital moments", "method": {"name": "r²SCAN with spin–orbit coupling, in the projected form, by second variation, summed by tetrahedra", "program": "dft", "known_error": "On 20 ferromagnetic metals in our tests, given their measured structures and orders, it had the measured easy direction for 16 and the anisotropy constant within a factor of two for 10, but another order can reverse its sign. r²SCAN has no unique form for spins that can tilt. On 60 random magnets with small cells, in the DFT code but with smearing, older PAW data and coarser k-meshes, the spin–orbit part in its multicollinear form, which we trust less, differed from the projected form's by a median of 21%, and had the other sign for 6. In the projected form, second variation came within 10% of self-consistent runs for 56 of the 58 of those that had both."}, "notes": ["These values belong to the calculated collinear order, which may well not be the real one, and another order would have others.", "The anisotropy is for 0 K, and includes the dipolar energy. We haven't tested the orbital moments against measurements.", "The remaining notes are on the crystal's structure and ground state.", "Without a U, r²SCAN can turn an insulating sulfide or selenide with moments into a metal, as r²SCAN did GaV₄S₈ in our tests, though most such metals had no gap in HSE06 either.", "r²SCAN can give a metal moments that are too large, or that the real one lacks, and can choose the wrong order."], "caution": "Some of these results are doubtful; see the notes after them.", "values": {"anisotropy_constant_MJ_per_m3": -0.023, "anisotropy_energy_meV_per_magnetic_atom": -0.0063, "easy_plane_at_right_angles_to": "c", "direction_is_clear_of_the_k_point_error": true, "field_that_turns_it_out_of_the_plane_T": 0.11, "spin_magnetisation_T": 0.53, "orbital_moments_μB": {"spins along c": {"Cr": -0.016, "Ti": -0.015}, "spins along a": {"Cr": -0.015, "Ti": -0.01}}}, "structure": {"cell": {"a": 6.037, "c": 16.821}, "sites": [["Cr", "6c", 0, 0, 0.1583], ["Ti", "6c", 0, 0, 0.3417], ["S", "18f", 0.0042, 0.3197, 0.7513]], "relaxed_in": "r²SCAN", "starting_structure": "a calculated one from the Alexandria database"}, "ground_state": {"method": "r²SCAN", "program": "dft", "energy_above_hull_meV_per_atom": 36, "magnetic_order": "ferromagnetic"}, "notes_on_the_results": {"notes": ["Spin–orbit coupling is added to the collinear state by second variation. In r²SCAN the spin moments within atomic spheres are Cr 2.90, Ti 0.68, S −0.06 μB. The magnetic atoms are taken to be those of Cr and Ti.", "The spins lie in the plane at right angles to c. Along c they cost 0.0063 meV per magnetic atom more, so K = −0.0230 MJ/m³, to within about 0.0024 from the k-points and how they are summed.", "In meV per magnetic atom, the energy along a less that along c is made of −0.0023 from spin–orbit coupling in second variation with smearing, +0.0013 from removing the smearing and −0.0054 from the dipolar fields between the atoms (without a sample's shape). Half the change in each element's spin–orbit energy is Cr −0.0070, Ti +0.0021, S +0.0024. That splits what two elements cause together equally between them, and would add up to the first part if second order were exact. The shares leave out what removing the smearing adds, so they are at best a rough guide to which element causes the anisotropy.", "Orbital moments are means over a site's atoms, projected on orthogonalised (Löwdin) atomic orbitals, in second variation, and positive where parallel to the atom's spin.", "As a magnet it has no easy axis, and so no magnetic hardness.", "The elements' parts nearly cancel, so second variation may be far off a self-consistent result.", "The dipolar part is summed over the spin density of the run without spin–orbit coupling. It leaves out each atom's field on itself, taking an atom to be all the points that lie nearest to it. With touching spheres as the atoms, it would be −0.0056 meV per magnetic atom, in place of −0.0054.", "In its projected form, r²SCAN sees the spin density only along the direction that is being tested, so a tilt of the spins away from that direction has no exchange field.", "The finest k-mesh has 1,728 points. The directions' energies are summed on it by tetrahedra, which have no smearing but converge more slowly with the k-mesh. The density, the spin and orbital moments and the elements' shares have a Gaussian smearing of 0.1 eV. The PAW data and the cutoff, of 528 eV, are the defaults of the DFT code.", "The remaining notes are on the crystal's structure and ground state.", "The Ti ions lie on a symmetry axis and, by a rough count from the net moment, may have their d level partly filled, and no run started from a Jahn–Teller distortion that alternates from ion to ion. So r²SCAN could have missed a gap that needs such a distortion, or an order of the orbitals or charges."]}, "run_times": {"this_property": ["r²SCAN single point (10 atoms, 6×6×6 k-mesh, spin-polarised): 26 s on 4 vCPUs (Intel Xeon).", "NumPy and SciPy, dipolar sum over the spin density: 8 s on 4 vCPUs (Intel Xeon).", "r²SCAN single point with force-theorem magnetic anisotropy, continued from the converged state (10 atoms, 6×6×6 k-mesh, 12×12×12 k-mesh for the non-self-consistent bands, spin-polarised): 4.4 min on 4 vCPUs (Intel Xeon).", "Together these used 20 vCPU-minutes."]}}